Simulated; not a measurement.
{"formula": "La8Ir3Au3N", "space_group": "R-3m", "property": "Mössbauer parameters", "of": {"nucleus": "193Ir"}, "method": {"name": "r²SCAN", "program": "dft", "known_error": "These runs use's own PAW data, which differ from the ground state's."}, "notes": ["Spin–orbit coupling is left out, which can move the gradients at and beside Ir and Au. In our tests it moved some heavy elements' by next to nothing, and Bi's in Bi₂Se₃ by over half."], "structure": {"cell": {"a": 8.301, "c": 21.737}, "sites": [["La", "6c", 0, 0, 0.2413], ["La", "18h", 0.1553, 0.8447, 0.568], ["Ir", "9d", 0.5, 0, 0.5], ["Au", "9e", 0.5, 0, 0], ["N", "3b", 0, 0, 0.5]], "relaxed_in": "r²SCAN", "starting_structure": "a calculated one from the Alexandria database"}, "values": {"sites": {"Ir": {"isomer_shift_mm_per_s": 3.59, "quadrupole_splitting_mm_per_s": 0.8, "Vzz_1e21_V_per_m2": 5.08, "asymmetry": 0.35, "Vzz_axis": "at 54° to its shortest bond (to La)"}}}, "ground_state": {"method": "r²SCAN", "program": "dft", "energy_above_hull_meV_per_atom": 81, "magnetic_order": "none"}, "notes_on_the_results": {"notes": ["The parameters are for atoms at rest. Velocities are for the γ ray of 73 keV. The splitting has the sign of eQVzz, for the ground level's tabulated quadrupole moment Q of +751 mb (Stone, IAEA, INDC(NDS)-0833, 2021).", "At Ir, a coarser mesh of k-points changes the quadrupole splitting by 0.07 mm/s.", "By Löwdin's projections in the DFT code, Ir's d orbitals hold 8.13 electrons, and dxy + dx²−y² − (dxz + dyz)/2 − dz² is −0.03, with z along the axis of Vzz. These counts move charge from anions to cations, so they compare only between sites with like neighbours, and to about 0.03 electron. A positive imbalance makes Vzz more positive, but uneven p orbitals, which aren't counted, often outweigh it.", "The isomer shift is against Ir metal, from the density at the nucleus by a straight line that is fitted to the measured shifts of 7 sites. So few sites make the known error itself unsure, and five of them are complex ions, which we calculated in salts of our own choice."]}, "run_times": {"this_property": ["r²SCAN single point with electric field gradients (15 atoms, 448 k-points): 2.2 min on 4 vCPUs (Intel Xeon).", "r²SCAN single point with electric field gradients on a coarser k-mesh as a check (15 atoms, 6×6×6 k-mesh): 45 s on 4 vCPUs (Intel Xeon).", "r²SCAN single point (15 atoms, 6×6×6 k-mesh): 35 s on 16 vCPUs (Intel Xeon).", "Together these used 21 vCPU-minutes."]}}